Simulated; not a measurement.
{"formula": "Y3UO7", "space_group": "Cmcm", "property": "Bader charges", "method": {"name": "r²SCAN+U (U = 1 eV on uranium), with Bader's analysis of the density", "program": "our DFT code", "known_error": "In our tests on over 100 crystals, our DFT code's and VASP's mean charges of an element differed by 0.01 e in the median, and by about 0.3 e at most, in perchlorates, where our DFT code's match a calculation with all the electrons."}, "notes": ["Sites are numbered by element in the order of the structure's list, and are given only where an element's atoms differ by 0.05 e or more.", "A Bader charge is not an oxidation state: in a salt it's usually smaller, and in an alloy it also counts how the atoms share the space.", "Our own script averages the atoms' charges, and gives any maximum of the density on a bond between two like atoms of a non-metal or metalloid to those atoms.", "The values leave out spin–orbit coupling.", "The remaining notes are on the crystal's structure and ground state.", "The ground state's moments on uranium are the spins alone, without the orbital moments that spin–orbit coupling brings. The real moments on uranium, and their order, may be quite different, or they may vanish.", "In our tests on UO₂, CeO₂ and CeF₃, the gap in r²SCAN+U was about 1 to 3 eV too narrow (against the measured gaps in Chen and Kaltsoyannis, J. Phys. Chem. C 126, 11426, 2022; Lukens et al., Chemical Science, 2023; and Itoh et al., Journal of Luminescence, 2009).", "With spin–orbit coupling a gap in r²SCAN+U is usually too narrow, so it needn't be nearer the real one than the gap without.", "r²SCAN+U can choose the wrong magnetic order, or give one to a crystal that really has none."], "caution": "The crystal's structure or ground state is in some doubt; see the notes after the results.", "values": {"mean_charges_e": {"Y": 2.26, "U": 2.78, "O": -1.37}, "charges_of_unlike_sites_e": {"O1": -1.44, "O2": -1.31, "O3": -1.49, "O4": -1.33}, "mean_basin_volumes_Å3": {"Y": 12.7, "U": 15.6, "O": 14.5}}, "structure": {"cell": {"a": 7.549, "b": 10.734, "c": 7.668}, "sites": [["Y", "4a", 0, 0, 0], ["Y", "8g", 0.232, 0.2627, 0.25], ["U", "4b", 0, 0.5, 0], ["O", "4c", 0, 0.1338, 0.25], ["O", "4c", 0, 0.4041, 0.25], ["O", "4c", 0, 0.8661, 0.25], ["O", "16h", 0.212, 0.3745, 0.5304]], "relaxed_in": "r²SCAN+U (U = 1 eV on uranium)", "starting_structure": "a calculated one from the Alexandria database"}, "ground_state": {"method": "r²SCAN+U", "program": "our DFT code", "energy_above_hull_meV_per_atom": 37, "magnetic_order": "ferromagnetic", "kind_of_order_is_decided_in_this_method": false}, "notes_on_the_results": {"notes": ["The remaining notes are on the crystal's structure and ground state.", "The magnetic order is undecided, since the lowest states are too close to rank with confidence."]}, "run_times": {"this_property": ["Our DFT code, r²SCAN+U single point with Bader charges (22 atoms, 128 k-points, spin-polarised): 36 s on 16 vCPUs (Intel Xeon)."]}}